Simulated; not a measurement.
{"formula": "LuTaO4", "space_group": "C2/c", "property": "orbital make-up of the electronic states", "method": {"name": "r²SCAN, with Löwdin's projections of the states", "program": "our DFT code", "known_error": "In our tests on 61 crystals, our DFT code and VASP agreed within 0.05 eV on a centre and 1 point on a share nine times in ten, but another choice of orbitals often changes a share by 10 to 60% of itself, and typically moves a centre by 0.1 eV, or by 0.3 for an early metal's d and 0.7 for a metal's p."}, "notes": ["Our DFT code projects the states on free atoms' orbitals, made orthogonal by Löwdin's method, and our own script averages over energy, so counts and shares are approximate.", "A shell's centre is the mean energy of the middle 80% of its filled states, over all its element's atoms, and its marks are the means around their 10% and 90% points. Its count includes its share of the bonds, so a formally empty shell has one too.", "What a shell has below the lowest energy that is counted, as in the 2s bands of N, O and F, is left out, so its count can be short.", "Energies are from the valence-band top, and states are counted down to −12 eV. A shell may have gaps between its marks, so its centre is a mean and needn't be a level. Weight in a distant band can pull a mark far out, and the centre too.", "The shares of the highest filled and the lowest empty state are means over any states that are degenerate with them. Those within 0.3 eV can differ, since a flatter band nearby can outweigh that state.", "The rest of the states lies in shells that aren't named, such as most elements' outer s, or in no orbital, as between the atoms. Most metals' empty p shells aren't projected on, so their neighbours' counts and shares take in part of that weight.", "The d shell of Lu is wide enough to take in part of the neighbours' states, so its weight in the filled states can be too high.", "r²SCAN puts Lu's filled 4f levels too high, so their centre is too shallow, and their share of the highest filled states can be too high.", "These states are calculated without spin–orbit coupling, which would split Lu 4f and Ta 5d.", "The remaining notes are on the crystal's structure and ground state.", "In a wide-gap oxide of Ti, V, Nb, Ta, Mo or W, the gap in r²SCAN is typically 0 to 15% below the measured edge of absorption, by our tests."], "structure": {"cell": {"a": 6.919, "b": 10.831, "c": 5.025, "beta": 131.05}, "sites": [["Lu", "4e", 0, 0.1314, 0.25], ["Ta", "4e", 0, 0.6033, 0.25], ["O", "8f", 0.1612, 0.2888, 0.6608], ["O", "8f", 0.246, 0.4684, 0.2173]], "relaxed_in": "r²SCAN", "starting_structure": "a calculated one from the Materials Project"}, "values": {"filled_shells": {"Lu 5d": {"electrons_per_atom": 1.1, "centre_eV": -3.06, "lower_mark_eV": -4.6, "upper_mark_eV": -0.9}, "Lu 4f": {"electrons_per_atom": 14.0, "centre_eV": -1.59, "lower_mark_eV": -2.1, "upper_mark_eV": -1.1}, "Ta 5d": {"electrons_per_atom": 2.4, "centre_eV": -3.6, "lower_mark_eV": -4.7, "upper_mark_eV": -1.5}, "O 2p": {"electrons_per_atom": 4.9, "centre_eV": -2.31, "lower_mark_eV": -4.4, "upper_mark_eV": -0.5}}, "shares_within_0.3_eV_of_the_valence_band_top_percent": {"O 2p": 89, "Lu 4f": 7, "Lu 5d": 1, "Ta 5d": 1, "the rest": 2}, "shares_within_0.3_eV_of_the_conduction_band_bottom_percent": {"Ta 5d": 71, "O 2p": 17, "Lu 5d": 8, "the rest": 5}, "shares_of_the_highest_filled_state_percent": {"O 2p": 94, "Lu 4f": 4, "Lu 5d": 1, "the rest": 2}, "shares_of_the_lowest_empty_state_percent": {"Ta 5d": 72, "Lu 5d": 14, "O 2p": 10, "the rest": 4}}, "ground_state": {"method": "r²SCAN", "program": "our DFT code", "energy_above_hull_meV_per_atom": 0, "magnetic_order": "none"}, "run_times": {"this_property": ["Our DFT code, r²SCAN single point with density of states (12 atoms, 6×6×6 k-mesh, 12×12×12 k-mesh for the density of states): 31 s on 16 vCPUs (AMD EPYC)."]}}